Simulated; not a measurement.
{"formula": "CaMnP2O7", "space_group": "P-1", "property": "lattice thermal conductivity", "of": {"temperature_K": 300}, "method": {"name": "the phonons' Boltzmann equation with three-phonon, four-phonon and isotope scattering but none by spins, and wave-like tunnelling between branches, on forces from r²SCAN+U", "program": "The DFT code, phono3py 4.13 and FourPhonon 1.3, with our own scripts for the force constants", "known_error": "In our test of r²SCAN near 300 K on 44 crystals that are bonded in three dimensions, it lay typically 13% above single crystals' measured values and 50% above polycrystals', and one in ten was off by a factor of 2. None of those was a metal or a magnet, or held hydrogen."}, "notes": ["The conductivity is a mean over directions, for the perfect lattice as it is at 0 K, whether or not that survives to this temperature.", "The force constants were fitted to the forces in 70 randomly displaced supercells, with Born charges found by perturbation theory with PBEsol+U, on the crystal as relaxed in that, with a U of 3.9 eV on Mn.", "The forces are those of the antiferromagnetic state that was calculated, at 0 K. Heat that the spins carry is left out, and so is their scattering of phonons. That scattering would lower the lattice's part, above all where the spins are disordered. In our test at 300 K, MnF₂, MnO and MnTe, and NiO and Fe₂O₃ with a U, came out at 0.7 to 1.4 times their measured conductivities, but Cr₂O₃ at 3.4 times.", "The strongest bonds set the cubic forces' share, which says little of a loosely held atom.", "The carriers' medians are weighted by the heat that each mode carries, and that of the free path needn't be the product of the other two. These medians follow whichever modes still carry the heat, so more scattering can raise them.", "Branches are counted from the lowest at each wavevector.", "The phonons' mesh has 343 wavevectors, and a listed mode's share of the heat is that of all its equivalent wavevectors together. The modes nearest Γ also stand for the longer waves that the mesh misses, so their shares, and those of the lowest frequencies, depend on the mesh.", "Tunnelling between branches is in the conductivity, and is left out of the shares of the heat and of the medians.", "The grains' walls are taken to scatter every phonon. The values by axis within one grain have the bulk crystal's tunnelling.", "An element's sites are numbered in the order in which the structure lists them.", "The heat capacity and the diffusivity too are the vibrations' alone.", "Wavevectors q are in the reciprocal axes of the conventional cell.", "The remaining notes are on the crystal's structure and ground state.", "In our tests on oxides of divalent Mn or Ni, the gap in r²SCAN with a U was mostly too narrow, by up to 1.8 eV.", "r²SCAN+U can choose the wrong magnetic order, or give one to a crystal that really has none."], "structure": {"cell": {"a": 6.548, "b": 6.644, "c": 6.606, "alpha": 65.94, "beta": 83.15, "gamma": 87.22}, "sites": [["Ca", "2i", 0.1298, 0.3147, 0.2358], ["Mn", "2i", 0.3497, 0.7332, 0.3951], ["P", "2i", 0.1459, 0.2405, 0.7357], ["P", "2i", 0.3675, 0.8183, 0.864], ["O", "2i", 0.0199, 0.8087, 0.3822], ["O", "2i", 0.0672, 0.3573, 0.8821], ["O", "2i", 0.2366, 0.0162, 0.9017], ["O", "2i", 0.2537, 0.7588, 0.7098], ["O", "2i", 0.322, 0.3612, 0.5554], ["O", "2i", 0.3673, 0.6439, 0.1006], ["O", "2i", 0.4192, 0.0862, 0.2425]], "relaxed_in": "r²SCAN+U (U = 1.7 eV on Mn)", "starting_structure": "a measured one from the Crystallography Open Database"}, "values": {"conductivity_W_per_m_K": 2.3, "conductivity_by_axis_W_per_m_K": {"a": 2.4, "b": 1.9, "c": 2.6}, "principal_conductivities_W_per_m_K": [1.8, 2.6, 2.7], "isotopically_pure_conductivity_W_per_m_K": 2.4, "conductivity_in_100_nm_grains_W_per_m_K": 2.1, "conductivity_by_axis_within_one_100_nm_grain_W_per_m_K": {"a": 2.1, "b": 1.8, "c": 2.3}, "frequency_below_which_heat_is_carried_in_100_nm_grains_cm-1": {"50%": 80, "90%": 261}, "percent_of_heat_by_the_lowest_three_branches_in_100_nm_grains": 57, "lattice_thermal_diffusivity_mm2_per_s": 1.0, "isochoric_heat_capacity_MJ_per_m3_K": 2.33, "heat_carriers": {"median_free_path_nm": 7.9, "median_speed_km_per_s": 2.9, "median_lifetime_ps": 2.6, "percent_of_heat_capacity_that_carries_half_the_heat": 1.2}, "frequency_below_which_heat_is_carried_cm-1": {"50%": 69, "90%": 239}, "percent_of_heat_by_frequency_cm-1": {"0 to 50": 31, "50 to 100": 33, "100 to 150": 15, "150 to 200": 8, "200 to 250": 5, "250 to 300": 3, "300 to 350": 1, "350 to 400": 1, "400 to 450": 0, "over 450": 5}, "percent_of_heat_by_branch": {"1": 22, "2": 24, "3": 17, "4": 3, "5": 3, "6": 3, "7 to 66": 28}, "modes_that_carry_the_most_heat": [{"branch": 1, "at": "q = (1/7, 0, 0)", "equivalent_wavevectors": 2, "frequency_cm-1": 24, "speed_km_per_s": 3.3, "lifetime_ps": 28, "percent_of_heat": 2.8}, {"branch": 3, "at": "q = (0, 0, 1/7)", "equivalent_wavevectors": 2, "frequency_cm-1": 55, "speed_km_per_s": 6.7, "lifetime_ps": 6.6, "percent_of_heat": 2.7}, {"branch": 1, "at": "q = (0, 0, 1/7)", "equivalent_wavevectors": 2, "frequency_cm-1": 24, "speed_km_per_s": 3.0, "lifetime_ps": 29, "percent_of_heat": 2.4}, {"branch": 2, "at": "q = (0, 1/7, 1/7)", "equivalent_wavevectors": 2, "frequency_cm-1": 36, "speed_km_per_s": 4.5, "lifetime_ps": 12, "percent_of_heat": 2.3}, {"branch": 3, "at": "q = (1/7, 0, 0)", "equivalent_wavevectors": 2, "frequency_cm-1": 50, "speed_km_per_s": 6.6, "lifetime_ps": 5.4, "percent_of_heat": 2.1}, {"branch": 2, "at": "q = (1/7, 0, 0)", "equivalent_wavevectors": 2, "frequency_cm-1": 29, "speed_km_per_s": 3.9, "lifetime_ps": 14, "percent_of_heat": 2.0}, {"branch": 3, "at": "q = (0, 1/7, 0)", "equivalent_wavevectors": 2, "frequency_cm-1": 40, "speed_km_per_s": 5.1, "lifetime_ps": 7.4, "percent_of_heat": 1.7}, {"branch": 2, "at": "q = (0, 0, 1/7)", "equivalent_wavevectors": 2, "frequency_cm-1": 31, "speed_km_per_s": 3.9, "lifetime_ps": 12, "percent_of_heat": 1.6}], "heat_capacity_weighted_anharmonic_linewidth_percent_of_frequency": 2.9, "cubic_forces_at_classical_thermal_displacements_percent_of_harmonic": 13, "four_phonon_percent_of_heat_carrying_phonons_scattering": 12, "tunnelling_percent_of_conductivity": 22}, "ground_state": {"method": "r²SCAN+U", "program": "dft", "energy_above_hull_meV_per_atom": 0, "magnetic_order": "antiferromagnetic"}, "notes_on_the_results": {"notes": ["The direction of the lowest principal value lies 24° from b.", "The conductivity would be 12% higher without four-phonon scattering, and unchanged in the relaxation-time approximation.", "Our own correction for the longest sound waves, which phono3py's mesh samples poorly, gives 11% of the conductivity.", "Tunnelling isn't calculated again for the mean values without four-phonon scattering, with one isotope of each element and in grains, but is held at 0.51 W/(m K).", "By the fitted force constants, the lowest optical mode at Γ is 86 cm⁻¹, with 48% of its kinetic energy on O (18% on O1 and 11% on O2), 31% on Ca and 14% on P; and the lowest mode of the waves that double the cell, at q = (0, 1/2, 1/2), is 54 cm⁻¹, with 43% of its kinetic energy on O (18% on O1), 23% on Ca, 17% on Mn and 17% on P (13% on P1).", "A separate calculation of its harmonic spectrum, by frozen waves, found no imaginary mode at its own wavevectors."]}, "run_times": {"this_property": ["Drawing of randomly displaced supercells: 7 s on 4 vCPUs (Intel Xeon).", "r²SCAN+U single point, 74 runs (spin-polarised): from 23 s (132 atoms, 2 k-points) to 2.1 min (220 atoms, 4 k-points) on 16 vCPUs (AMD EPYC), summing to 59 min.", "PBEsol+U single point, 2 runs (44 atoms, spin-polarised): 11 s (18 k-points) and 33 s (90 k-points) on 16 vCPUs (AMD EPYC).", "PBEsol+U relaxation (44 atoms, 18 k-points, spin-polarised, 8 steps): 58 s on 16 vCPUs (Intel Xeon).", "PBEsol+U single point with band energies, 3 runs (44 atoms, 90 k-points, spin-polarised): from 30 s (bands at 15 k-points) to 58 s (bands at 30 k-points) on 16 vCPUs (AMD EPYC), summing to 2.3 min.", "PBEsol+U DFPT permittivity and Born charges with their ground state (44 atoms, 18 k-points, spin-polarised): 6.7 min on 16 vCPUs (AMD EPYC).", "phono3py and FourPhonon, phonon Boltzmann transport with three-phonon scattering and randomly sampled four-phonon processes, after a fit of force constants to given forces (22 atoms, 343 three-phonon q-points): 18 min on 16 vCPUs (AMD EPYC).", "Together these used 23 vCPU-hours."]}}